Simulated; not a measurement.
{"formula": "SrZnF4", "space_group": "P2_1/c", "property": "band gap under pressure", "method": {"name": "r²SCAN, from cells of slightly less and more volume with the shape and atoms relaxed, at 0 K", "program": "dft", "known_error": "In our tests of r²SCAN on nine mostly stiff crystals without moments, the gap's dE/d ln V was on average 1.0 eV from the measured one and its dE/dP 7 meV per GPa, though a soft crystal's error per GPa can be many times that."}, "notes": ["The remaining notes are on the crystal's structure and ground state.", "The gap of a halide in r²SCAN is typically 25 to 35% too narrow, by our tests."], "structure": {"cell": {"a": 7.609, "b": 5.563, "c": 7.981, "beta": 100.82}, "sites": [["Sr", "4e", 0.1692, 0.2307, 0.406], ["Zn", "4e", 0.3352, 0.7255, 0.1999], ["F", "4e", 0.11, 0.5076, 0.1624], ["F", "4e", 0.1568, 0.5081, 0.6364], ["F", "4e", 0.3285, 0.6637, 0.9452], ["F", "4e", 0.4357, 0.101, 0.789]], "relaxed_in": "r²SCAN", "starting_structure": "a calculated one from the Alexandria database"}, "values": {"gap_slope_with_pressure_meV_per_GPa": 25.2, "gap_slope_with_log_volume_eV": -1.89, "least_direct_gap_slope_with_log_volume_eV": -1.97, "hydrostatic_bulk_modulus_GPa": 75.1}, "ground_state": {"method": "r²SCAN", "program": "dft", "energy_above_hull_meV_per_atom": 16, "band_gap_eV": 5.23, "magnetic_order": "none"}, "notes_on_the_results": {"notes": ["With 2% less and more volume (steps of 0.02 in ln V), and the shape and atoms relaxed, the pressure changes by +1.56 and −1.44 GPa, which is a bulk modulus of 75.1 GPa. Each 1% of volume changes a by 0.47%, b by 0.31% and c by 0.16%, and the angles too.", "The r²SCAN gap changes by +39 meV when squeezed and by −37 meV when stretched, so dE/d ln V is −1.89 eV and dE/dP is 25.2 meV per GPa.", "The least direct gap changes by +40 meV when squeezed and by −38 meV when stretched, so its dE/d ln V is −1.97 eV and its dE/dP is 26.2 meV per GPa."]}, "run_times": {"this_property": ["r²SCAN relaxation in a fixed cell, 9 runs (24 atoms, 120 k-points): from 13 s (1 step) to 39 s (3 steps) on 16 vCPUs (Intel Xeon), summing to 4.4 min.", "r²SCAN single point with band energies, 3 runs (24 atoms, bands at 57 k-points): from 7 s (32 k-points) to 18 s (24 k-points) on 16 vCPUs, summing to 41 s.", "Together these used 82 vCPU-minutes."]}}